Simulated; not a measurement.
{"formula": "PtVO4", "space_group": "I4_1md", "property": "electric field gradients and quadrupole couplings", "method": {"name": "r²SCAN", "program": "dft", "known_error": "In our tests on 74 crystals, none a known magnet or with a U, 83 quadrupole couplings lay typically 10% from the measured ones, but small ones can be far off, and in four salts with nearly degenerate d orbitals Fe's Mössbauer splittings were mostly 1.6 to 3 times too large."}, "notes": ["The gradients are for atoms at rest. Vzz is the tensor's principal value of largest size. A coupling is the size of eQVzz/h, for the isotope's tabulated quadrupole moment Q (Stone, IAEA, INDC(NDS)-0833, 2021). A site's number counts its element's sites in the structure's order.", "Spin–orbit coupling is left out, which can move the gradients at and beside Pt. In our tests it moved some heavy elements' by next to nothing, and Bi's in Bi₂Se₃ by over half.", "The gradients are those of the magnetic state, whose order, uneven filling of the orbitals or slight distortion can give a site a gradient or an asymmetry that the structure's symmetry forbids. Where it makes a site's atoms differ, the largest is given. An NQR line leaves out the hyperfine field of that order, which would split it.", "The remaining notes are on the crystal's structure and ground state.", "r²SCAN can choose the wrong magnetic order, or give one to a crystal that really has none."], "caution": "Some of these results are doubtful; see the notes after them.", "values": {"sites": {"Pt": {"Vzz_1e21_V_per_m2": null}, "V": {"Vzz_1e21_V_per_m2": 7.42, "asymmetry": 0.62, "Vzz_axis": "at right angles to c (towards a neighbouring O)", "isotope": "51V", "quadrupole_coupling_size_MHz": 9.33, "highest_NQR_line_MHz": 1.92}, "O1": {"Vzz_1e21_V_per_m2": 9.0, "asymmetry": 0.6, "isotope": "17O", "quadrupole_coupling_size_MHz": 5.57, "highest_NQR_line_MHz": 1.57}, "O2": {"Vzz_1e21_V_per_m2": -12.1, "asymmetry": 0.8, "isotope": "17O", "quadrupole_coupling_size_MHz": 7.5, "highest_NQR_line_MHz": 2.05}}}, "structure": {"cell": {"a": 6.37, "c": 6.118}, "sites": [["Pt", "4a", 0, 0, 0], ["V", "4a", 0, 0, 0.4966], ["O", "8b", 0, 0.3026, 0.5043], ["O", "8b", 0, 0.3102, 0.9894]], "relaxed_in": "r²SCAN", "starting_structure": "a calculated one from the Open Quantum Materials Database"}, "ground_state": {"method": "r²SCAN", "program": "dft", "energy_above_hull_meV_per_atom": 36, "magnetic_order": "antiferromagnetic"}, "notes_on_the_results": {"notes": ["In 10²¹ V/m², Vzz comes out as −8.97 (asymmetry 0.31) at Pt. That isn't given as a value, since it's what is left of large parts that cancel, on which our codes have disagreed.", "By Löwdin's projections, V's d orbitals hold 3.18 electrons, and dxy + dx²−y² − (dxz + dyz)/2 − dz² is +0.47, with z along the axis of Vzz. These counts move charge from anions to cations, so they compare only between sites with like neighbours, and to about 0.03 electron. A positive imbalance makes Vzz more positive, but uneven p orbitals, which aren't counted, often outweigh it.", "Where the asymmetry is near 1, Vzz's sign and axis say little.", "The remaining notes are on the crystal's structure and ground state.", "Without a U, the gap in r²SCAN of a compound with moments on an open d shell can be several times too narrow."]}, "run_times": {"this_property": ["r²SCAN single point with electric field gradients (24 atoms, 180 k-points, spin-polarised): 39 s on 16 vCPUs (AMD EPYC).", "r²SCAN single point (24 atoms, 180 k-points, spin-polarised): 45 s on 16 vCPUs (AMD EPYC).", "Together these used 22 vCPU-minutes."]}}